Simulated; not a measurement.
{"formula": "YBiFe6(BO3)8", "space_group": "P2", "property": "refractive index and optical absorption", "method": {"name": "r²SCAN+U by independent particles, moved to HSE06's gap, without excitons, local fields, phonons or spin–orbit coupling", "program": "dft", "known_error": "We have no test on magnets, and in our tests on 54 other crystals with direct gaps over 1.2 eV, it missed the refractive index measured below the gap by 3% on average."}, "notes": ["In a magnet one shift for all transitions is crude, and those within an ion's own shell, which colour many such crystals, are missing. If p, d or f levels of Bi form a band edge, spin–orbit coupling mixes them, which can brighten a weak or forbidden transition, though not one that parity forbids.", "Spin–orbit coupling, which is left out, narrows the band gap by an estimated 0.09 eV, and may move the onsets by as much.", "The onsets share the error of HSE06's gap. In our tests on 44 magnetic insulators of 3d metals, HSE06 missed the measured gap, mostly an edge of absorption, by 0.7 eV on average, and was usually too wide.", "The remaining notes are on the crystal's structure and ground state.", "In our tests on oxides, the gap in r²SCAN with a U missed measured ones by 0.5 eV on average, and was about as often too wide as too narrow.", "r²SCAN+U can choose the wrong magnetic order, or give one to a crystal that really has none."], "values": {"refractive_index_at_long_wavelengths": 1.98, "electronic_permittivity": 3.93, "refractive_index_at_589_nm": 2.05, "refractive_index_at_589_nm_by_polarisation": {"at 49° from c": 1.98, "along b": 2.08, "at 26° from a": 2.08}, "birefringence_at_long_wavelengths": 0.088, "birefringence_at_589_nm": 0.096, "abbe_number": 20, "onset_of_direct_absorption_at_1_per_μm_eV": 3.67, "onset_above_band_gap_eV": 0.13, "onset_of_direct_absorption_at_10_per_μm_eV": 4.02, "direct_absorption_at_589_nm_per_μm": 0, "efficiency_of_an_ideal_solar_cell_0.5_μm_thick_by_direct_absorption_percent": 0.7}, "structure": {"cell": {"a": 6.086, "b": 9.588, "c": 7.5, "beta": 112.95}, "sites": [["Y", "1a", 0, 0.0017, 0], ["Bi", "1b", 0, 0.5003, 0.5], ["Fe", "1a", 0, 0.4521, 0], ["Fe", "1b", 0, 0.9517, 0.5], ["Fe", "2e", 0.4491, 0.2744, 0.2734], ["Fe", "2e", 0.4528, 0.7767, 0.7756], ["B", "1c", 0.5, 0.0519, 0], ["B", "1c", 0.5, 0.5008, 0], ["B", "1d", 0.5, 0.0012, 0.5], ["B", "1d", 0.5, 0.5516, 0.5], ["B", "2e", 0.0513, 0.7284, 0.2234], ["B", "2e", 0.0503, 0.2226, 0.726], ["O", "1c", 0.5, 0.6446, 0], ["O", "1c", 0.5, 0.9086, 0], ["O", "1d", 0.5, 0.1448, 0.5], ["O", "1d", 0.5, 0.4088, 0.5], ["O", "2e", 0.0239, 0.0803, 0.7142], ["O", "2e", 0.0345, 0.5856, 0.2091], ["O", "2e", 0.0914, 0.2971, 0.2038], ["O", "2e", 0.0931, 0.7971, 0.7037], ["O", "2e", 0.204, 0.8066, 0.1692], ["O", "2e", 0.2091, 0.2949, 0.6723], ["O", "2e", 0.3558, 0.4287, 0.0711], ["O", "2e", 0.3569, 0.9297, 0.5727], ["O", "2e", 0.3659, 0.1176, 0.0858], ["O", "2e", 0.3745, 0.6201, 0.5908]], "relaxed_in": "r²SCAN+U (U = 2.5 eV on Fe)", "starting_structure": "a calculated one from the Materials Project"}, "ground_state": {"method": "r²SCAN+U", "program": "dft", "energy_above_hull_meV_per_atom": 15, "magnetic_order": "antiferromagnetic"}, "notes_on_the_results": {"notes": ["Every transition is moved up by 0.95 eV, which makes the least direct gap 3.54 eV, as in HSE06. That is also its band gap. The calculated cell, of 80 atoms, is nearly 4 copies of a smaller one, whose bands it folds together, so the least direct gap here may be an indirect gap of that smaller cell.", "The transition across r²SCAN+U's least direct gap is weak: its Kane energy 2|p|²/m is 0.01 eV, as a mean over polarisations. That is summed over the 2 transitions within about 0.03 eV of the lowest. The first transition at that point whose mean Kane energy is 1 eV or more lies 2.29 eV higher.", "The polarisations' onsets lie close together: their spread, from where one reaches 1 per μm to where all do, is 0.01 eV.", "Up to 11 eV, the mean ε₂, smoothed by 0.1 eV, has peaks of 3.4 at 5.1 eV, 3.3 at 6.3 eV and 2.4 at 7.4 eV."]}, "run_times": {"this_property": ["HSE06 single point with band energies (80 atoms, 6 k-points, bands at 7 k-points, spin-polarised): 3.5 min on 32 vCPUs (Intel Xeon).", "r²SCAN+U single point with independent-particle optics (80 atoms, 54 k-points, 554 bands, k·p interpolation between the k-points, spin-polarised): 7.6 min on 16 vCPUs (AMD EPYC).", "r²SCAN+U single point with independent-particle optics (80 atoms, 54 k-points, 1 k-point for the optics, 182 empty bands, spin-polarised): 6.7 min on 16 vCPUs (AMD EPYC).", "Together these used 5.7 vCPU-hours."]}}